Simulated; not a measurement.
{"material": "amorphous Sb₆Te₆₉S₂₅", "family": "selector and phase-change alloys", "design": {"base": "Te", "second": "Sb", "second_percent": 6, "third": "S", "third_percent": 25, "fourth": null, "fourth_percent": 0}, "nominal_atomic_percent": {"S": 25.0, "Sb": 6.0, "Te": 69.0}, "method": "One cell of this glass, which learned potentials quenched from the melt and DFT then relaxed. One cell's values scatter about the glass's. The melts were cooled under a load, which was chosen to bring six trial glasses near their measured densities. So fast a quench leaves more disorder than a real glass has, and the composition may really crystallise or unmix. VASP then calculated the cells in r²SCAN+rVV10 at one k-point, without spin. A cell counts as relaxed if no force is over 0.15 eV/Å. A learned potential proposes how the ions follow a strain or a field, and directions in which it slides are pinned. That can leave one cell's modulus a fifth too high. The moduli are Voigt's averages, an upper bound. Neighbours are counted within 0.4 Å of the sum of their covalent radii but not across four-membered rings, and their means are over the atoms. The mean bond length averages each kind of bond's median. The formation energy is from the elements' crystals and molecules, whose runs had their own cutoff and k-meshes, with no correction. The electrons' responses are plain r²SCAN's. The spectrum is of independent electrons on a finer mesh, with the empty bands raised by HSE06's shift. Tauc's line is fitted where α is 100,000 to 400,000 per cm. The index is at 1550 nm, from that spectrum alone. The index leaves out the defects' absorption, below the Tauc gap or under 0.25 eV in r²SCAN. A nearly gapless cell's index can be a fifth from the others'.", "check_against_measurements": {"summary": "Against measurements on chalcogenide films and glasses, this method's mean error, and its root-mean-square error in a change, were: density 3% low and 4% (32 cases, and 1 with no value); Young's modulus 14% low and 20% (32 cases); index 7% high and 11% (18 cases); dielectric constant κ 4% high and 24% (8 cases, and 2 with no value); Tauc gap 22% low and 29% (27 cases). Over amorphous materials of all sorts, they were 1% high and 2% for 50 bond lengths, and 1% high and 13% for 53 coordination numbers. Between like materials the Tauc gap did no better than predicting no change. There were too few cases to judge dielectric constant κ. No formation energy or thermal conductivity was compared.", "properties": {"density": {"bar": "met", "least_change_taken_as_resolved": "10%"}, "Young's modulus": {"bar": "missed, with an error in a change of 20%, against a bar of 13% and 44% for predicting no change", "least_change_taken_as_resolved": "22%"}, "refractive index": {"bar": "missed, with an error in a change of 11%, against a bar of 3.5% and 22% for predicting no change", "least_change_taken_as_resolved": "13%"}, "mean bond length": {"bar": "missed, with an error in a change of 2.7% among films, against a bar of 2% and 22% for predicting no change", "least_change_taken_as_resolved": "4%"}, "mean coordination number": {"bar": "missed, with an error in a change of 13% (15% among films), against a bar of 10% and 69% for predicting no change", "least_change_taken_as_resolved": "17%"}}, "failed": {"Tauc gap, between like materials": "an error in a change of 29%, against a bar of 9% and 24% for predicting no change"}}, "atoms_in_the_cell": {"S": 25, "Sb": 6, "Te": 69}, "density_g_per_cm3": 5.15, "youngs_modulus_gpa": 18.934, "mean_coordination": 2.18, "mean_bond_length_angstrom": 2.674, "formation_energy_ev_per_atom": 0.083, "bulk_modulus_gpa": 15.167, "shear_modulus_gpa": 7.328, "failures": [], "structure_from_the_learned_potential": {"cubic_cell_side_angstrom": 14.685, "positions_angstrom": {"S": [[7.0, 0.813, 4.285], [13.79, 12.02, 1.996], [0.997, 11.782, 2.605], [11.762, 3.433, 6.901], [8.626, 3.083, 12.87], [0.648, 6.599, 0.236], [12.836, 3.91, 13.536], [14.236, 11.126, 5.848], [3.156, 13.46, 14.652], [1.012, 2.07, 8.032], [1.68, 8.103, 7.145], [10.819, 1.906, 7.853], [3.304, 4.63, 7.107], [12.602, 5.964, 10.349], [9.033, 7.451, 9.227], [11.083, 13.537, 0.581], [2.827, 1.847, 4.978], [8.41, 11.136, 1.614], [1.681, 13.165, 7.755], [11.508, 6.883, 13.545], [11.291, 9.127, 5.182], [14.313, 5.463, 7.473], [12.997, 8.776, 8.239], [1.354, 4.701, 10.447], [14.005, 1.885, 4.616]], "Sb": [[1.288, 3.565, 6.038], [13.722, 8.714, 5.875], [4.843, 3.08, 5.889], [0.196, 7.325, 9.056], [2.891, 2.914, 9.417], [13.961, 3.884, 9.381]], "Te": [[14.583, 9.286, 11.95], [3.872, 2.708, 12.789], [4.687, 0.853, 7.688], [11.32, 12.339, 11.634], [11.632, 12.657, 7.969], [9.78, 9.12, 2.018], [8.473, 11.237, 5.103], [9.503, 12.02, 14.249], [9.036, 13.498, 8.561], [10.99, 9.476, 14.05], [14.674, 11.432, 8.243], [5.907, 12.904, 3.549], [6.187, 5.023, 10.856], [7.093, 9.253, 12.755], [6.085, 12.094, 6.302], [1.644, 11.782, 13.505], [14.342, 2.122, 12.571], [4.737, 7.451, 9.518], [13.857, 12.887, 14.286], [8.796, 11.426, 10.481], [1.575, 3.536, 14.066], [6.566, 7.42, 7.247], [10.086, 10.069, 7.067], [1.864, 13.797, 3.81], [2.901, 12.169, 5.917], [6.101, 10.927, 9.228], [10.555, 5.589, 7.821], [5.885, 8.47, 3.121], [13.597, 6.062, 12.606], [7.315, 4.91, 2.42], [4.565, 7.339, 5.248], [12.597, 1.522, 1.199], [0.928, 5.794, 3.6], [9.07, 0.967, 6.294], [10.125, 4.634, 1.221], [8.063, 0.606, 2.12], [10.869, 2.624, 3.078], [4.454, 9.955, 13.211], [13.572, 14.249, 5.079], [12.998, 0.254, 9.191], [2.192, 0.701, 11.363], [11.948, 9.601, 11.217], [11.227, 0.687, 11.56], [4.344, 10.717, 2.704], [3.155, 9.585, 8.478], [0.403, 2.156, 2.382], [9.675, 6.343, 5.307], [1.389, 8.49, 3.43], [4.159, 1.98, 2.229], [6.11, 1.704, 0.366], [14.68, 13.393, 10.855], [0.075, 8.799, 0.902], [3.0, 7.661, 12.161], [9.796, 3.121, 10.722], [6.004, 5.411, 13.967], [8.817, 6.147, 11.165], [12.062, 6.616, 1.811], [10.828, 14.418, 4.415], [8.281, 3.945, 4.853], [5.401, 12.649, 14.417], [6.85, 4.366, 8.129], [6.961, 1.646, 9.106], [12.87, 5.769, 4.352], [7.744, 7.497, 0.136], [3.393, 6.395, 14.658], [6.194, 14.166, 12.125], [4.543, 13.0, 10.327], [4.405, 4.671, 3.03], [9.754, 1.125, 14.074]]}}, "structure_relaxed_by_dft": {"cubic_cell_side_angstrom": 14.937, "positions_angstrom": {"S": [[7.132, 0.998, 4.433], [13.712, 12.773, 1.849], [0.305, 11.987, 2.82], [12.092, 3.43, 7.063], [8.6, 2.882, 13.003], [0.714, 6.754, 0.361], [13.312, 4.145, 13.821], [14.38, 11.441, 5.978], [3.501, 13.788, 0.035], [1.06, 2.097, 8.274], [1.604, 8.335, 7.074], [11.194, 1.79, 7.878], [3.27, 4.675, 7.143], [13.092, 6.09, 10.644], [9.342, 7.379, 9.587], [10.778, 13.721, 0.619], [2.739, 1.914, 5.028], [8.789, 10.669, 1.662], [1.796, 13.392, 7.669], [11.944, 7.011, 13.798], [11.25, 9.382, 5.547], [14.578, 5.556, 7.605], [13.239, 8.898, 8.379], [1.547, 4.845, 10.516], [14.009, 2.002, 4.5]], "Sb": [[1.226, 3.586, 6.209], [13.77, 9.052, 5.985], [4.768, 3.083, 5.885], [0.265, 7.499, 9.056], [2.983, 2.998, 9.548], [14.326, 4.025, 9.641]], "Te": [[14.872, 9.39, 12.116], [4.04, 2.935, 12.953], [4.733, 0.878, 7.753], [11.691, 12.456, 11.982], [12.07, 12.99, 8.199], [10.713, 8.856, 2.193], [8.363, 11.348, 5.441], [9.528, 11.881, 14.704], [9.411, 13.792, 8.841], [11.611, 9.367, 14.35], [0.046, 11.793, 8.35], [5.887, 13.194, 3.635], [6.199, 5.187, 10.868], [7.038, 9.397, 12.684], [6.682, 12.821, 7.013], [1.826, 12.026, 14.329], [14.703, 2.376, 12.742], [4.715, 7.744, 9.469], [14.479, 13.449, 14.347], [9.191, 11.849, 10.922], [1.739, 3.849, 14.179], [6.674, 7.494, 7.399], [10.224, 10.541, 7.414], [1.732, 13.852, 3.692], [2.873, 12.419, 5.717], [6.086, 11.218, 9.298], [10.793, 5.428, 7.992], [6.051, 8.621, 3.14], [14.211, 6.327, 12.842], [7.303, 4.959, 2.463], [4.78, 7.52, 5.324], [12.596, 1.586, 0.885], [0.828, 5.785, 3.789], [9.344, 1.011, 6.429], [10.192, 4.811, 1.133], [7.71, 0.116, 2.323], [10.744, 2.619, 2.735], [4.346, 9.991, 13.01], [13.431, 14.735, 5.284], [13.35, 0.29, 9.57], [2.367, 0.843, 11.623], [12.234, 9.703, 11.421], [11.429, 0.618, 11.927], [4.601, 10.94, 2.631], [3.212, 9.768, 8.258], [0.032, 2.093, 2.267], [9.795, 6.323, 5.569], [1.567, 8.446, 3.65], [4.04, 2.068, 2.228], [5.835, 1.661, 0.275], [0.225, 13.66, 11.015], [0.208, 8.889, 1.249], [3.112, 7.544, 12.491], [10.032, 3.247, 11.106], [6.247, 5.684, 14.34], [8.875, 6.044, 11.431], [12.426, 6.46, 1.863], [10.876, 14.615, 4.352], [8.478, 3.932, 4.85], [5.607, 12.807, 14.318], [6.89, 4.393, 8.296], [7.015, 1.653, 9.16], [13.058, 5.834, 4.527], [7.621, 8.002, 0.052], [3.551, 6.419, 0.158], [6.33, 14.419, 12.149], [4.543, 13.284, 10.406], [4.46, 4.755, 3.018], [9.516, 0.68, 14.112]]}}, "run_times": ["melt and quench on a learned NEP in LAMMPS, and an anneal on PET-MAD-S 1.6, 6 runs (100 atoms): 901 to 1,038 s each on 4 vCPUs (AMD EPYC).", "r²SCAN+rVV10 relaxation in VASP, 6 runs (100 atoms): 1,234 to 3,243 s each on 16 vCPUs (AMD EPYC, Intel Xeon).", "r²SCAN response to a field in VASP, with no result, 3 runs: 129 to 164 s each on 16 vCPUs (AMD EPYC, Intel Xeon).", "r²SCAN+rVV10 elastic constants in VASP, 6 runs (100 atoms): 1,456 to 2,200 s each on 16 vCPUs (AMD EPYC, Intel Xeon).", "HSE06 levels in VASP, 4 runs (100 atoms): 191 to 261 s each on 16 vCPUs (AMD EPYC).", "r²SCAN optical spectrum in VASP, 4 runs (100 atoms): 446 to 1,204 s each on 16 vCPUs (AMD EPYC, Intel Xeon).", "r²SCAN response to a field in VASP (100 atoms): 4,416 s on 16 vCPUs (AMD EPYC).", "r²SCAN+rVV10 force constants in VASP (100 atoms): 722 s on 16 vCPUs (Intel Xeon)."]}